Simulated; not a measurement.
{"title": "Cl₂ breaking the Si–Si dimer bond of (*Si)₂(*SiI)SiI, on Si(100)-(2×1), with one I on each dimer atom", "sort": "cleavage of a dimer bond", "process": "chemical etching, by neutral molecules or atoms in a vacuum, with no ions, light or solvent", "equation": "(*Si)₂(*SiI)SiI + Cl₂(g) → (*Si)₂SiICl + *SiICl", "notation": "A star marks an atom that is bound to the rest of the solid, a dot a dangling bond, and (g) one molecule or atom in the gas.", "surface": "Si(100)-(2×1), with one I on each dimer atom. It was made from the H-ended face, with I in place of each H.", "molecules": ["Cl₂, chlorine"], "series": [{"series": "A molecule breaks one of a surface atom's bonds (the proton's relay: none; the surface: Si(100)-(2×1), with one I on each dimer atom; the site: 1; the bond: to *SiI (a dimer bond); the atom's end groups: I; the atom's bonds to the solid: 3)", "what_changes": "the etchant", "here": "Cl₂"}, {"series": "A molecule breaks one of a surface atom's bonds (the etchant: Cl₂; the proton's relay: none; the atom's end groups: I; the atom's bonds to the solid: 3; the kind of bond: one to the solid)", "what_changes": "the surface and its site", "here": "Si(100)-(2×1), with one I on each dimer atom; site 1; (*Si)₂(*SiI)SiI; bond to *SiI (a dimer bond)"}], "method": {"slab": "The slab was cut from the bulk crystal, with 7 atomic layers and an H-capped back. The lowest 2 layers and their H are held. For this record DFT relaxed all but the 32 held atoms of the slab's 80 (Si₅₆H₁₆I₈), in a periodic cell of 10.87 by 10.87 Å at 90° (1.18 nm²) that is 30 Å high. The cell's sides and the held atoms' places were set beforehand, with our DFT code, another plane-wave PAW code.", "dft": "Plane-wave PAW DFT in VASP 6.6.1, with a cutoff of 500 eV, a 2×2 mesh of k-points shifted from Γ by 0.5 and 0.5 of a step, Gaussian smearing of 0.01 eV and a dipole correction. Each gas is one molecule in a box, at the same cutoff. The PAW datasets are VASP's Cl_h, H_GW, I and Si, whose projectors are applied in real space on slabs. Structures were converged on r²SCAN+rVV10's own forces, to 0.03 eV/Å unless a doubt says otherwise, by our optimiser, in which a learned potential only chooses the next point. Each energy is then a single point from a fresh start, with its total moment held at a whole number. Where a closed shell on a slab had orbitals that polarise easily, or a narrow gap, a start with opposed moments was tried too, and a triplet if that won, if the gap was narrow or, in r²SCAN+rVV10, if one atom had filled and empty levels close together. A molecule with a small gap was tried at other total moments. Other methods began from r²SCAN+rVV10's moments, and on a slab kept an open shell's total. The lowest state is given, and that search can miss a lower one. The values in HSE06-D3(BJ), rev-vdW-DF2 and RPBE are such single points on r²SCAN+rVV10's structures, and not those methods' own minima or saddles. RPBE has no dispersion term, so can put a state that dispersion binds, as it does a large adsorbed molecule, far too high. Short launches in RPBE start each run, seed its spins, and print the charges of r²SCAN+rVV10's orbitals, which they then hold still. Their energies and forces, of which VASP can warn, aren't used. HSE06's exact exchange is on VASP's coarser grid (PRECFOCK = Fast), which by an estimate puts about 1% of such cases off by 0.02 to 0.05 eV, or over 10% of a small value.", "search": "Paths were searched with the potential PET-MAD (PET-MAD-S 1.6, learned from r²SCAN without spin), with D3(BJ) added. From 1 choice of reacting atoms it relaxed 97 poses with the bonds half made, tried to climb from 4 of them to saddles, and drove the bonds from 10 other starts, and found 4 paths, repeats included. 2 of the lowest paths were then tried in DFT. The record gives one that runs downhill from the gas if there is one, and otherwise the lowest, preferring those without side reactions. Each saddle has a negative curvature in DFT, and was followed down on both sides. A lower path, or another reaction altogether, may exist. Any barrier between the gas and the path's start wasn't searched for in DFT. Beside those counts, a second search from 22 new starts, with another learned potential, offered DFT no further path. Paths that begin after some other reaction were refused. That was so for 3 of the first search's tries, so another reaction may come first. The lowest product was also sought by a second search, from new starts. Products with no other broken bond were also sought from every side of the bond. A further try sought open lines along which to lead the etchant to the bond, but none looked promising in PET-MAD, so DFT followed none.", "zero_point_terms": "They are harmonic, from the vibrations of 10 atoms at and around the reacting bonds, with all the others held. DFT's are from central differences of 0.03 Å, which soften the turning of an X–H, so that a free H₂'s or HF's reads up to about 200i cm⁻¹. "}, "known_errors": ["Where 17 saddles from the same search were set against experiments, mostly for small molecules on silicon and metals, r²SCAN+rVV10's energy from the gas was off by 0.38 eV on average (70% of their mean size), and too low in 16. Against seven measured activation energies of eliminations from silanes, halodisilanes and germanes in the gas, r²SCAN+rVV10 with zero-point terms was off by 0.18 eV on average (8%), and missed our mark on the changes between like reactions (0.28 eV off, or about 100% of their mean size). On those molecules ωB97M-V (7%) and CCSD(T) (5%) met our marks. The highest step of one atom's removal didn't predict the measured activation energies of eight whole etches of Si and SiO₂, and missed our mark. Three of those, all by halogens or their atoms, had a stage for which no path to a stable product was found, and the other five were off by 0.8 eV on average (about 80%). These checks, and any counts of repeated searches, are from calculations in our DFT code, another code. The quickest 26 of 28 steps that were searched afresh in both codes had the same sort of outcome, though in one a search found only a part of the path. Their r²SCAN+rVV10 barriers and other energies differed by a mean 0.018 eV (under 2%), and by at most 0.05 eV but for two reaction energies (0.13 and 0.28 eV), whose searches probably found different products. The other 2 weren't compared.", "In a random 44 steps with a whole barrier, a harder search from another seed moved that by a mean 0.04 eV (3%), and lowered no highest saddle by over 0.05 eV, but in two it found only a barrier 0.3 or 0.5 eV (5 or 48%) higher. Of eight with a partial or stray path, it lowered one by 1.05 eV (75% of those barriers' mean). Of 11 with no barrier, it gave a saddle in one. ", "Energies are electronic ones, extrapolated to no smearing, with no zero-point, thermal or entropy terms and no spin–orbit coupling. They hold for this slab and coverage, and the slab's size wasn't varied for this case."], "doubts": ["In this step both of the molecule's halves form new bonds. A step in which one atom is taken and the rest escapes as a radical wasn't searched, and may be easier.", "This face is ideally flat, whereas an etched wafer is rougher.", "Some of these results are doubtful; see the notes after them."], "reacting_bonds": {"mechanism_searched": "The reacting Si atom gains Cl, and the Si atom from which it parts gains Cl.", "site_and_mechanism": "directly", "bonds_to_form": ["Si49–Cl81", "Si52–Cl82"], "bonds_to_break": ["Cl81–Cl82", "Si49–Si52"]}, "outcome": "Three saddles were found on the path. The etchant first binds elsewhere (I74–Cl82), so the path includes its moves there and back.", "values": [{"quantity": "barrier, on a path where the etchant first binds elsewhere", "definition": "The energy of saddle 1 less that of the path's start. It's the path's largest rise from a minimum to a later saddle.", "eV": {"r²SCAN+rVV10": 1.65, "HSE06-D3(BJ)": 1.72, "rev-vdW-DF2": 1.28, "RPBE": 2.28}, "agreement": "The slab's 3 methods with dispersion span 0.44 eV, or 27% of r²SCAN+rVV10's value.", "zero_point_term_to_add_eV": {"r²SCAN+rVV10": 0.0}}, {"quantity": "saddle's energy from the gas, on a path where the etchant first binds elsewhere", "definition": "The energy of saddle 1 less that of the reactants apart. It's negative where the saddle lies below the gas's level.", "eV": {"r²SCAN+rVV10": 1.42, "HSE06-D3(BJ)": 1.49, "rev-vdW-DF2": 1.01, "RPBE": 2.34}, "agreement": "The slab's 3 methods with dispersion agree on the sign, and span 0.48 eV, or 34% of r²SCAN+rVV10's value. RPBE, without dispersion, has the same sign as r²SCAN+rVV10.", "zero_point_term_to_add_eV": {"r²SCAN+rVV10": 0.01}}, {"quantity": "reverse barrier, on a path where the etchant first binds elsewhere", "definition": "The energy of saddle 1 less that of intermediate 4. It's the largest such rise on the way back from the path's end. Each method takes its own largest such value, among the sound states that it calculated, so in HSE06-D3(BJ) it's from the path's end to saddle 1.", "eV": {"r²SCAN+rVV10": 1.17, "HSE06-D3(BJ)": 1.43, "rev-vdW-DF2": 0.95, "RPBE": 1.15}, "agreement": "The slab's 3 methods with dispersion span 0.48 eV, or 41% of r²SCAN+rVV10's value.", "zero_point_term_to_add_eV": {"r²SCAN+rVV10": -0.01}}, {"quantity": "largest rise, on a path where the etchant first binds elsewhere", "definition": "Each method's own largest rise from one state to a later one, between the reactants and the products, among the states that it calculated. In r²SCAN+rVV10 it's from the path's start to saddle 1.", "eV": {"r²SCAN+rVV10": 1.65, "HSE06-D3(BJ)": 1.72, "rev-vdW-DF2": 1.28, "RPBE": 2.34}, "agreement": "The slab's 3 methods with dispersion span 0.44 eV, or 27% of r²SCAN+rVV10's value.", "zero_point_term_to_add_eV": {"r²SCAN+rVV10": 0.0}}, {"quantity": "adsorption energy", "definition": "The energy of the path's start less that of the reactants apart. It's negative where the gas binds, before it reacts. Only places near the reacting sites were searched.", "eV": {"r²SCAN+rVV10": -0.24, "HSE06-D3(BJ)": -0.23, "rev-vdW-DF2": -0.27, "RPBE": 0.06}, "agreement": "The slab's 3 methods with dispersion agree on the sign, and span 0.04 eV, or 17% of r²SCAN+rVV10's value. RPBE, without dispersion, has the opposite sign to r²SCAN+rVV10.", "zero_point_term_to_add_eV": {"r²SCAN+rVV10": 0.01}}, {"quantity": "reaction energy", "definition": "The energy of the path's end less that of the reactants apart. It's negative where the step releases energy. The product is the minimum in which this path ends, and may not be the lowest.", "eV": {"r²SCAN+rVV10": 0.37, "HSE06-D3(BJ)": 0.06, "rev-vdW-DF2": 0.11, "RPBE": 1.7}, "agreement": "The slab's 3 methods with dispersion agree on the sign, and span 0.31 eV, or 84% of r²SCAN+rVV10's value. RPBE, without dispersion, has the same sign as r²SCAN+rVV10.", "zero_point_term_to_add_eV": {"r²SCAN+rVV10": 0.04}}, {"quantity": "reaction energy to the lowest product found", "definition": "The same equation's energy, to the lowest product of a separate search over sites and conformers, which a learned potential proposed and DFT relaxed. No path to that product was calculated. This case's series take this value. Its route or site: directly. In it Si49 is bonded to Cl81, Si41, Si48 and I73; Si52 is bonded to Cl82, Si43, Si44, Cl81 and I76; Cl81 is bonded to Si49 and Si52; Cl82 is bonded to Si52.", "eV": {"r²SCAN+rVV10": -0.27, "HSE06-D3(BJ)": -0.41, "rev-vdW-DF2": -0.44, "RPBE": 1.01}, "agreement": "The slab's 3 methods with dispersion agree on the sign, and span 0.17 eV, or 63% of r²SCAN+rVV10's value. RPBE, without dispersion, has the opposite sign to r²SCAN+rVV10."}], "notes": ["Where two minima follow each other on the path, the saddle between them wasn't located. They can differ in conformation or in bonding.", "HSE06-D3(BJ)'s values, and any that build on them, are less sure for saddle 2, where r²SCAN+rVV10's gap is under 0.3 eV, since exact exchange on so few k-points can open a false gap."], "states": {"about": "All of these are r²SCAN+rVV10's, unless a key names another method. An atom's number is its place in the cell, and a bonded neighbour is any atom within about 1.3 times the sum of the covalent radii, which at a saddle can be a mere contact. Energies count from the surface before the step, with any arriving gas far away. An imaginary wavenumber is from DFT's curvature along a direction that the optimiser's model gave, so its size is roughly a lower limit. An atom's moment is that within its Voronoi cell. A slab's gap and edges are those of the whole thin slab at its k-points, surface states and underside included, so they aren't the material's own. Those points omit Γ, so they can overstate even the slab's gap, and serve only to compare states. Where a molecule has no bound empty level, its LUMO is a state of its box. The dipole is the whole cell's, and is positive where its positive end is on top. Bader's charges are left out where their basins were doubtful, and on a slab with covalent bonds between like atoms, where their signs can mislead. Hirshfeld's are on another scale, and are usually several times smaller. ", "in_order": [{"state": "the surface before the step", "is": "a minimum", "lengths_Å": {"Si49–Si52": 2.41}, "bonded_neighbours_Å": {"Si49": "Si48 2.33, Si41 2.33, Si52 2.41, I73 2.45", "Si52": "Si44 2.38, Si43 2.38, Si49 2.41, I76 2.46"}, "hirshfeld_charges_e": {"Si49": 0.04, "Si52": 0.06}, "gap_eV": {"r²SCAN+rVV10": 1.4, "HSE06-D3(BJ)": 1.85}, "band_edges_from_the_vacuum_eV": {"r²SCAN+rVV10": {"highest_filled": -5.53, "lowest_empty": -4.13}, "HSE06-D3(BJ)": {"highest_filled": -5.86, "lowest_empty": -4.02}}, "dipole_e_Å": -0.28}, {"state": "the arriving gas", "is": "a molecule of Cl₂", "lengths_Å": {"Cl81–Cl82": 1.99}, "bonded_neighbours_Å": {"Cl81": "Cl82 1.99", "Cl82": "Cl81 1.99"}, "hirshfeld_charges_e": {"Cl81": 0.0, "Cl82": 0.0}, "homo_lumo_gap_eV": {"r²SCAN+rVV10": 3.5, "HSE06-D3(BJ)": 4.8}}, {"state": "the path's start", "is": "a minimum", "energy_eV": -0.24, "lengths_Å": {"Si49–Cl81": 6.74, "Si52–Cl82": 5.45, "Cl81–Cl82": 2.03, "Si49–Si52": 2.41}, "bonded_neighbours_Å": {"Si49": "Si41 2.33, Si48 2.33, Si52 2.41, I73 2.44", "Si52": "Si43 2.37, Si44 2.38, Si49 2.41, I76 2.45", "Cl81": "Cl82 2.03", "Cl82": "Cl81 2.03"}, "hirshfeld_charges_e": {"Si49": 0.04, "Si52": 0.05, "Cl81": -0.05, "Cl82": -0.04}, "gap_eV": {"r²SCAN+rVV10": 1.39, "HSE06-D3(BJ)": 1.84}, "dipole_e_Å": -0.49}, {"state": "saddle 1", "is": "a saddle", "energy_eV": 1.42, "lengths_Å": {"Si49–Cl81": 2.85, "Si52–Cl82": 3.82, "Cl81–Cl82": 2.61, "Si49–Si52": 2.43}, "angles_deg": {"Cl82–Cl81–Si49": 72, "Si52–Si49–Cl81": 80, "Cl81–Cl82–Si52": 60, "Si49–Si52–Cl82": 57}, "bonded_neighbours_Å": {"Si49": "Si48 2.33, Si41 2.37, Si52 2.43, I73 2.50", "Si52": "Si44 2.35, Si43 2.38, Si49 2.43, I76 2.42", "Cl81": "none", "Cl82": "I74 2.50"}, "hirshfeld_charges_e": {"Si49": 0.05, "Si52": 0.06, "Cl81": -0.24, "Cl82": -0.09}, "gap_eV": {"r²SCAN+rVV10": 1.22, "HSE06-D3(BJ)": 1.72}, "dipole_e_Å": -0.35, "other_bonds_since_the_reactants": "I74–I79 and I74–Cl82 formed"}, {"state": "intermediate 1", "is": "a minimum", "energy_eV": 0.8, "lengths_Å": {"Si49–Cl81": 2.18, "Si52–Cl82": 4.12, "Cl81–Cl82": 3.53, "Si49–Si52": 2.46}, "other_bonds_since_the_reactants": "I74–I79 and I74–Cl82 formed"}, {"state": "intermediate 2", "is": "a minimum", "energy_eV": 0.49, "lengths_Å": {"Si49–Cl81": 2.08, "Si52–Cl82": 7.24, "Cl81–Cl82": 4.06, "Si49–Si52": 2.38}, "other_bonds_since_the_reactants": "Si48–I73, I73–I78, I78–I79 and I78–Cl82 formed"}, {"state": "saddle 2", "is": "a saddle", "energy_eV": 1.13, "lengths_Å": {"Si49–Cl81": 2.1, "Si52–Cl82": 7.76, "Cl81–Cl82": 5.26, "Si49–Si52": 3.23}, "angles_deg": {"Cl82–Cl81–Si49": 87, "Si52–Si49–Cl81": 57, "Cl81–Cl82–Si52": 97, "Si49–Si52–Cl82": 98}, "bonded_neighbours_Å": {"Si49": "Cl81 2.10, Si48 2.32, Si41 2.36, I73 2.45", "Si52": "Si44 2.29, Si43 2.32, I76 2.43, Cl81 2.72", "Cl81": "Si49 2.10, Si52 2.72", "Cl82": "I78 2.74"}, "hirshfeld_charges_e": {"Si49": 0.11, "Si52": 0.07, "Cl81": -0.03, "Cl82": -0.34}, "moments_muB": {"cell": 0.0, "Si52": -0.39, "I78": 0.32, "Cl82": 0.24, "Cl81": -0.11}, "gap_eV": {"r²SCAN+rVV10": 0.12, "HSE06-D3(BJ)": 0.34}, "dipole_e_Å": -0.77, "other_bonds_since_the_reactants": "I78–Cl82 formed"}, {"state": "intermediate 3", "is": "a minimum", "energy_eV": 0.25, "lengths_Å": {"Si49–Cl81": 2.24, "Si52–Cl82": 7.55, "Cl81–Cl82": 5.53, "Si49–Si52": 3.7}, "other_bonds_since_the_reactants": "Si52–Cl81 and I74–Cl82 formed"}, {"state": "intermediate 4", "is": "a minimum", "energy_eV": 0.24, "lengths_Å": {"Si49–Cl81": 2.2, "Si52–Cl82": 5.31, "Cl81–Cl82": 5.43, "Si49–Si52": 3.7}, "bonded_neighbours_Å": {"Si49": "Cl81 2.20, Si48 2.29, Si41 2.34, I73 2.40", "Si52": "Cl81 2.24, Si44 2.31, Si43 2.37, I76 2.40", "Cl81": "Si49 2.20, Si52 2.24", "Cl82": "I75 2.84"}, "hirshfeld_charges_e": {"Si49": 0.12, "Si52": 0.13, "Cl81": 0.07, "Cl82": -0.42}, "gap_eV": {"r²SCAN+rVV10": 1.04, "HSE06-D3(BJ)": 1.51}, "dipole_e_Å": -1.05, "other_bonds_since_the_reactants": "Si52–Cl81 and I75–Cl82 formed"}, {"state": "saddle 3", "is": "a saddle", "energy_eV": 1.03, "lengths_Å": {"Si49–Cl81": 2.2, "Si52–Cl82": 3.02, "Cl81–Cl82": 2.83, "Si49–Si52": 3.71}, "angles_deg": {"Cl82–Cl81–Si49": 172, "Si52–Si49–Cl81": 33, "Cl81–Cl82–Si52": 45, "Si49–Si52–Cl82": 96}, "bonded_neighbours_Å": {"Si49": "Cl81 2.20, Si48 2.30, Si41 2.33, I73 2.41", "Si52": "Cl81 2.23, Si44 2.35, Si43 2.43, I76 2.48", "Cl81": "Si49 2.20, Si52 2.23", "Cl82": "none"}, "hirshfeld_charges_e": {"Si49": 0.11, "Si52": 0.15, "Cl81": 0.08, "Cl82": -0.43}, "gap_eV": {"r²SCAN+rVV10": 1.01, "HSE06-D3(BJ)": 1.53}, "dipole_e_Å": -0.66}, {"state": "the path's end", "is": "a minimum", "energy_eV": 0.37, "lengths_Å": {"Si49–Cl81": 2.08, "Si52–Cl82": 2.13, "Cl81–Cl82": 2.76, "Si49–Si52": 4.12}, "bonded_neighbours_Å": {"Si49": "Cl81 2.08, Si48 2.28, Si41 2.31, I73 2.42", "Si52": "Cl82 2.13, Cl81 2.54, Si44 2.37, Si43 2.48, I76 2.61", "Cl81": "Si49 2.08, Si52 2.54", "Cl82": "Si52 2.13"}, "hirshfeld_charges_e": {"Si49": 0.1, "Si52": 0.15, "Cl81": -0.01, "Cl82": -0.12}, "gap_eV": {"r²SCAN+rVV10": 1.33, "HSE06-D3(BJ)": 1.8}, "dipole_e_Å": -0.26, "other_bonds_since_the_reactants": "Si47–I76 and Si52–Cl81 formed"}]}, "structures": {"about": "Positions in Å of the reacting groups and the atoms that hold them, with the vacuum along +z. The minima and saddles are r²SCAN+rVV10's. The slab is periodic in its plane, so two bonded atoms may be printed a cell apart.", "the path's start": "Si41 4.17 6.75 13.72; Si43 4.03 1.45 13.71; Si44 6.70 4.11 13.73; Si48 1.40 3.98 13.72; Si49 3.17 4.98 14.86; Si52 4.86 3.27 14.99; I73 2.36 5.92 16.97; I74 5.89 7.96 17.42; I76 5.03 3.03 17.42; I78 -0.38 8.51 17.43; Cl81 5.24 4.63 21.27; Cl82 5.52 5.90 19.71", "saddle 1": "Si41 4.10 6.64 13.70; Si43 4.02 1.46 13.74; Si44 6.72 4.14 13.70; Si48 1.42 3.96 13.74; Si49 3.14 4.90 15.01; Si52 4.94 3.27 14.97; I73 1.68 6.56 16.19; I74 5.61 7.98 17.38; I76 6.07 2.85 17.07; I78 -0.20 8.92 17.48; Cl81 2.84 3.76 17.60; Cl82 4.45 5.80 17.79", "saddle 2": "Si41 4.15 6.71 13.67; Si43 4.01 1.39 13.63; Si44 6.80 4.24 13.63; Si48 1.42 3.93 13.68; Si49 2.89 5.19 14.96; Si52 5.25 2.99 14.76; I73 1.10 6.20 16.29; I74 4.74 7.91 17.11; I76 6.64 2.31 16.64; I78 0.19 9.03 17.57; Cl81 3.78 4.30 16.64; Cl82 2.15 8.47 19.40", "saddle 3": "Si41 4.14 6.77 13.61; Si43 4.12 1.38 13.78; Si44 6.71 4.21 13.73; Si48 1.37 3.91 13.63; Si49 2.82 5.27 14.80; Si52 5.55 2.77 15.18; I73 1.38 6.18 16.51; I74 4.89 7.57 17.20; I76 7.78 2.65 16.25; I78 -0.04 9.11 17.44; Cl81 4.02 4.05 16.18; Cl82 5.25 2.46 18.17", "the path's end": "Si41 4.13 6.80 13.57; Si43 4.22 1.41 13.83; Si44 6.73 4.21 13.83; Si48 1.34 3.93 13.58; Si49 2.69 5.39 14.70; Si52 5.72 2.68 15.34; I73 1.31 6.46 16.38; I74 4.94 7.43 17.22; I76 8.21 2.66 16.16; I78 -0.26 9.23 17.47; Cl81 3.78 4.18 15.99; Cl82 5.31 2.37 17.40"}, "notes_on_the_results": {"doubts": ["The layer is crowded, with a I of the reacting atom 3.76 Å from another atom's, and the energies include that strain or its relief."]}, "run_times": ["r²SCAN+rVV10 relaxation in VASP, with the learned potential PET-MAD choosing the steps (80 atoms): 516 s on 16 vCPUs (AMD EPYC).", "r²SCAN+rVV10 single point in VASP, after a rough start in RPBE, 27 runs (80 to 82 atoms): 309 to 4,493 s each on 32 vCPUs (AMD EPYC, Intel Xeon).", "search for the step's paths with the learned potential PET-MAD and D3(BJ) (82 atoms): 2,010 s on 16 vCPUs (AMD EPYC).", "starts for a second search with the learned potential PET-MAD and D3(BJ) (82 atoms): 272 s on 8 vCPUs (AMD EPYC).", "searches for saddles and their ends with a learned potential, and not DFT (82 atoms): 219 s on one shared H100.", "r²SCAN+rVV10 relaxation in VASP, with the learned potential PET-MAD choosing the steps, 8 runs (80 to 82 atoms): 312 to 1,395 s each on 32 vCPUs (AMD EPYC, Intel Xeon).", "r²SCAN+rVV10 relaxation of a molecule in VASP, with the learned potential PET-MAD choosing the steps (2 atoms): 92 s on 8 vCPUs (AMD EPYC).", "r²SCAN+rVV10 single point of a molecule in VASP, after a rough start in RPBE (2 atoms): 130 s on 8 vCPUs (AMD EPYC).", "r²SCAN+rVV10 search for saddles and their ends in VASP, with the learned potential PET-MAD choosing the steps, 2 runs (82 atoms): 17,755 to 25,847 s each on 32 vCPUs (AMD EPYC).", "search for the lowest product with the learned potential PET-MAD and D3(BJ) (82 atoms): 193 s on 16 vCPUs (AMD EPYC).", "first guesses at the step's saddles with the learned potential PET-MAD and D3(BJ) (82 atoms): 278 s on 16 vCPUs (AMD EPYC).", "relaxations with a learned potential, and not DFT (82 atoms): 29 s on one shared H100.", "checks of the proposed structures with the learned potential PET-MAD and D3(BJ) (82 atoms): 18 s on 8 vCPUs (AMD EPYC).", "rev-vdW-DF2 single point in VASP, after a rough start in RPBE, 8 runs (80 to 82 atoms): 333 to 1,389 s each on 16 vCPUs (AMD EPYC, Intel Xeon).", "RPBE single point in VASP, after a rough start in RPBE, 8 runs (80 to 82 atoms): 214 to 1,002 s each on 16 vCPUs (AMD EPYC, Intel Xeon).", "HSE06-D3(BJ) single point in VASP, after a rough start in RPBE, 9 runs (80 to 82 atoms): 922 to 14,364 s each on 32 vCPUs (AMD EPYC, Intel Xeon).", "rev-vdW-DF2 single point of a molecule in VASP, after a rough start in RPBE (2 atoms): 137 s on 8 vCPUs (AMD EPYC).", "RPBE single point of a molecule in VASP, after a rough start in RPBE (2 atoms): 50 s on 8 vCPUs (AMD EPYC).", "HSE06-D3(BJ) single point of a molecule in VASP, after a rough start in RPBE (2 atoms): 31 s on 8 vCPUs (AMD EPYC).", "rev-vdW-DF2 single point in VASP, after a rough start in RPBE (82 atoms): 635 s on 32 vCPUs (AMD EPYC).", "RPBE single point in VASP, after a rough start in RPBE (82 atoms): 407 s on 32 vCPUs (AMD EPYC).", "r²SCAN+rVV10 force constants by finite differences in VASP, 7 runs (80 to 82 atoms): 3,182 to 18,296 s each on 32 vCPUs (AMD EPYC, Intel Xeon).", "r²SCAN+rVV10 force constants by finite differences in VASP (2 atoms): 271 s on 8 vCPUs (AMD EPYC).", "search for open lines to the bond with the learned potential PET-MAD and D3(BJ) (82 atoms): 403 s on 16 vCPUs (AMD EPYC).", "search for an intact product with the learned potential PET-MAD and D3(BJ) (82 atoms): 479 s on 16 vCPUs (AMD EPYC)."]}